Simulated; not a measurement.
{"series": "Permittivity and gap: a (hkl) superlattice of rock-salt MgO and CaO, with 3 and 1 planes of cations in turn, stress-free", "what_changes": "the layers' plane", "about": "These values are gathered from the members' own records, and the series may have further members that aren't given here. A pair of members is compared in the methods that have both. The methods disagree on it if two put it in opposite orders, each by more than any stated margin, and it's otherwise too close to tell if one is within that margin. Signs are counted likewise. A percentage is null where the mean size is within the margin. Agreement between methods doesn't show that they're right.", "quantities": [{"quantity": "1000 over the static permittivity normal to the layers", "methods_and_checks": ["DFT in VASP at 0 K, in small ordered cells, from structures that the learned potential PET-MAD proposed. Each functional has its own relaxations. Of the checks against measurements that bear on such cells, r²SCAN+rVV10 passed 2 and missed none, as the members' records say. None was of a superlattice. Measured films of about Mg₁₃Be₃O₁₆ have a permittivity of 18 (Lee and others), nearly twice MgO's, which this method misses: r²SCAN+rVV10 gives about 9.6, against MgO's 9.5."], "members": [{"member": "(001)", "r²SCAN+rVV10": 68.5, "PBEsol": 67.7, "LDA": 73.1}, {"member": "(110)", "r²SCAN+rVV10": 78.9, "PBEsol": 75.2, "LDA": 80.8}, {"member": "(111)", "r²SCAN+rVV10": 88.3, "PBEsol": 82.6, "LDA": 88.0}], "agreement": {"margin": 0.7, "all methods": {"on_each_member's_sign": {"agree": 3, "disagree": 0}, "on_each_pair's_order": {"agree": 3, "disagree": 0}}, "PBEsol against r²SCAN+rVV10": {"on_each_member's_sign": {"agree": 3, "disagree": 0}, "on_each_pair's_order": {"agree": 3, "disagree": 0}, "mean_difference": -3.4, "mean_absolute_difference_as_percent_of_the_mean_size": 4.3, "mean_absolute_difference_in_changes_between_members_as_percent_of_their_mean_size": 24.7}, "LDA against r²SCAN+rVV10": {"on_each_member's_sign": {"agree": 3, "disagree": 0}, "on_each_pair's_order": {"agree": 3, "disagree": 0}, "mean_difference": 2.07, "mean_absolute_difference_as_percent_of_the_mean_size": 2.9, "mean_absolute_difference_in_changes_between_members_as_percent_of_their_mean_size": 24.7}}}, {"quantity": "1000 over the mean static permittivity", "methods_and_checks": ["DFT in VASP at 0 K, in small ordered cells, from structures that the learned potential PET-MAD proposed. Each functional has its own relaxations. Of the checks against measurements that bear on such cells, r²SCAN+rVV10 passed 2 and missed none, as the members' records say. None was of a superlattice. Measured films of about Mg₁₃Be₃O₁₆ have a permittivity of 18 (Lee and others), nearly twice MgO's, which this method misses: r²SCAN+rVV10 gives about 9.6, against MgO's 9.5."], "members": [{"member": "(001)", "r²SCAN+rVV10": 62.1, "PBEsol": 60.0, "LDA": 65.5}, {"member": "(110)", "r²SCAN+rVV10": 62.8, "PBEsol": 61.4, "LDA": 66.7}, {"member": "(111)", "r²SCAN+rVV10": 88.2, "PBEsol": 82.6, "LDA": 88.2}], "agreement": {"margin": 0.7, "all methods": {"on_each_member's_sign": {"agree": 3, "disagree": 0}, "on_each_pair's_order": {"agree": 2, "disagree": 0, "too_close_to_tell": 1}}, "PBEsol against r²SCAN+rVV10": {"on_each_member's_sign": {"agree": 3, "disagree": 0}, "on_each_pair's_order": {"agree": 2, "disagree": 0, "too_close_to_tell": 1}, "mean_difference": -3.03, "mean_absolute_difference_as_percent_of_the_mean_size": 4.3, "mean_absolute_difference_in_changes_between_members_as_percent_of_their_mean_size": 16.1}, "LDA against r²SCAN+rVV10": {"on_each_member's_sign": {"agree": 3, "disagree": 0}, "on_each_pair's_order": {"agree": 2, "disagree": 0, "too_close_to_tell": 1}, "mean_difference": 2.43, "mean_absolute_difference_as_percent_of_the_mean_size": 3.4, "mean_absolute_difference_in_changes_between_members_as_percent_of_their_mean_size": 14.9}}}, {"quantity": "the permittivity between fields of ±1 MV/cm normal to the layers", "methods_and_checks": ["DFT in VASP at 0 K, in small ordered cells, from structures that the learned potential PET-MAD proposed. Each functional has its own relaxations. For such cells it has no check against measurements."], "members": [{"member": "(001)", "r²SCAN+rVV10": 14.6, "PBEsol": 14.8, "LDA": 13.7}, {"member": "(110)", "r²SCAN+rVV10": 12.7, "PBEsol": 13.3, "LDA": 12.3}, {"member": "(111)", "r²SCAN+rVV10": 11.4, "PBEsol": 12.1, "LDA": 11.4}], "agreement": {"margin": 0.4, "all methods": {"on_each_member's_sign": {"agree": 3, "disagree": 0}, "on_each_pair's_order": {"agree": 3, "disagree": 0}}, "PBEsol against r²SCAN+rVV10": {"on_each_member's_sign": {"agree": 3, "disagree": 0}, "on_each_pair's_order": {"agree": 3, "disagree": 0}, "mean_difference": 0.5, "mean_absolute_difference_as_percent_of_the_mean_size": 3.9, "mean_absolute_difference_in_changes_between_members_as_percent_of_their_mean_size": 15.6}, "LDA against r²SCAN+rVV10": {"on_each_member's_sign": {"agree": 3, "disagree": 0}, "on_each_pair's_order": {"agree": 3, "disagree": 0}, "mean_difference": -0.433, "mean_absolute_difference_as_percent_of_the_mean_size": 3.4, "mean_absolute_difference_in_changes_between_members_as_percent_of_their_mean_size": 28.1}}}, {"quantity": "the gap, in eV", "methods_and_checks": ["DFT in VASP at 0 K, in small ordered cells, from structures that the learned potential PET-MAD proposed. Each functional has its own relaxations, but for the hybrids and any G₀W₀, which are on the r²SCAN+rVV10 structures. Of the checks against measurements that bear on such cells, HSE06 passed 1 and missed none, as the members' records say. None was of a superlattice."], "members": [{"member": "(001)", "r²SCAN+rVV10": 4.65, "PBEsol": 3.73, "LDA": 4.03, "HSE06": 5.59, "dielectric-dependent hybrid": 6.71}, {"member": "(110)", "r²SCAN+rVV10": 4.94, "PBEsol": 4.01, "LDA": 4.32, "HSE06": 5.85, "dielectric-dependent hybrid": 6.98}, {"member": "(111)", "r²SCAN+rVV10": 4.87, "PBEsol": 4.32, "LDA": 4.24, "HSE06": 6.1, "dielectric-dependent hybrid": 7.27}], "agreement": {"margin": 0.02, "all methods": {"on_each_member's_sign": {"agree": 3, "disagree": 0}, "on_each_pair's_order": {"agree": 2, "disagree": 1}}, "PBEsol against r²SCAN+rVV10": {"on_each_member's_sign": {"agree": 3, "disagree": 0}, "on_each_pair's_order": {"agree": 2, "disagree": 1}, "mean_difference": -0.8, "mean_absolute_difference_as_percent_of_the_mean_size": 16.6, "mean_absolute_difference_in_changes_between_members_as_percent_of_their_mean_size": 131.0}, "LDA against r²SCAN+rVV10": {"on_each_member's_sign": {"agree": 3, "disagree": 0}, "on_each_pair's_order": {"agree": 3, "disagree": 0}, "mean_difference": -0.623, "mean_absolute_difference_as_percent_of_the_mean_size": 12.9, "mean_absolute_difference_in_changes_between_members_as_percent_of_their_mean_size": 3.4}, "HSE06 against r²SCAN+rVV10": {"on_each_member's_sign": {"agree": 3, "disagree": 0}, "on_each_pair's_order": {"agree": 2, "disagree": 1}, "mean_difference": 1.03, "mean_absolute_difference_as_percent_of_the_mean_size": 21.3, "mean_absolute_difference_in_changes_between_members_as_percent_of_their_mean_size": 110.3}, "dielectric-dependent hybrid against r²SCAN+rVV10": {"on_each_member's_sign": {"agree": 3, "disagree": 0}, "on_each_pair's_order": {"agree": 2, "disagree": 1}, "mean_difference": 2.17, "mean_absolute_difference_as_percent_of_the_mean_size": 45.0, "mean_absolute_difference_in_changes_between_members_as_percent_of_their_mean_size": 124.1}}}]}